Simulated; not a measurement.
{"molecule": "InHF", "what": "The cross section and rate for the ionisation of fluorohydridoindium by electrons, with its polarisability, in the gas", "formula": "HFIn", "about": "Each species is calculated as one molecule in vacuum, in its lowest form found. Molecules are chosen to fill series, and some have never been made.", "series": ["The ions of MHF, in the gas", "The ions of InFX, in the gas", "The ions of InHX, in the gas", "The ions of InHₙF, in the gas", "The ions of InH₂₋ₙFₙ, in the gas", "The ions of InHFₙ, in the gas"], "method": {"structure": "The lowest form found of the neutral, a doublet, from starts that the learned potential OrbMol-v2 proposed. It was relaxed in ωB97X-D3(BJ), in PySCF.", "cross_section": "The binary-encounter-Bethe (BEB) model of Kim and Rudd (Phys. Rev. A 50, 3954), a formula with no fitted constant, on the binding and kinetic energies of Hartree–Fock orbitals from PySCF 2.15.1. Those are in def2-TZVP. The level with the largest share (99%) of the orbital that ωB97X-D3(BJ)'s ion lacks is moved to ωB97M-V's vertical ionisation energy, as is any that lies above that, and the others keep Hartree–Fock's energies, which are often too deep. The rates depend strongly on those levels, so they're rougher than the peak. It's the total over all the ions that a collision gives, but leaves out excitation followed by autoionisation. Orbitals of like energies are listed together. Atoms beyond Ne have that basis uncontracted, and SBKJC core potentials, after Huo and Kim (Chem. Phys. Lett. 319, 576). Ionisation from those cores is left out.", "on_G₀W₀'s_levels": "The same sum, on ωB97X-D3(BJ)'s orbitals in that basis, with their binding energies from PySCF's G₀W₀ (density-fitted, by analytic continuation), and with no level moved. Each estimates a band of the photoelectron spectrum, without spin–orbit coupling, though beyond about 20 eV a real band often breaks up into satellites. Levels that DFT puts deeper than 40 eV only keep DFT's energies, and are marked so. A level's make-up is Löwdin's, in the free atoms' orbitals. Each spin has levels of its own, which only roughly stand for the ion's multiplets.", "dipole_and_polarisability": "ωB97M-V without its VV10 term, in PySCF, with all electrons in x2c-TZVPPall and diffuse functions. The polarisability is the electronic part alone, from the dipole in small static fields."}, "checks_against_measurements": ["On 13 measured peak cross sections of main-group molecules (etchants, CO2 and halides of Si, Ga, Ge and Sn), BEB on Hartree–Fock's levels is off by a mean of 1.54 Å² (20.6%), and it misses the limits that were set beforehand (20% in values, 50% in their differences, and 85% of those with the right sign). Its mean signed error is -9.8%, and its largest is 3.71 Å². Its differences between related molecules are 38% off, and 10 of the 11 that are clearly not zero have the right sign. On those 13, BEB on G₀W₀'s levels is off by 22.7%, and misses the limits too. On 7 more (alcohols, oxides of nitrogen and C2H2), which are too few to judge, the two are off by 12.5% and 20.6%, or 16.1% and 19.5% with a rough value for SiMe4.", "The rates, and the cross sections away from the peak, aren't checked.", "On 240 measured photoelectron bands up to 20 eV, of 50 small closed-shell molecules with no metal (matched in order), G₀W₀ is off by a mean of 0.24 eV (1.6%) and at most 1.0 eV, which passes the limit of 3% that was set beforehand. On 58 measured first bands of closed shells, many with heavy atoms, G₀W₀ is off by a mean of 0.15 eV (1.3%) and at most 0.5 eV, which passes the limit of 3% that was set beforehand. Radicals' aren't checked.", "On 16 measured polarisabilities (of hydrides, halides, three metallocenes and OsO4), ωB97M-V is off by a mean of 0.31 Å³ (3.6%), which passes the limit of 6% that was set beforehand, as do its trends. It had no case like this one, so this counts as unchecked."], "vertical_ionisation_energy_eV": {"ωB97M-V": 8.74, "PBE0-D3(BJ)": 8.79, "r²SCAN-D4": 8.85, "B2GP-PLYP-D3(BJ)": 8.79, "CCSD(T)": 8.72}, "Hartree–Fock_orbitals_[binding_eV,kinetic_eV,electrons]": [[9.0, 21.3, 1, "moved to the ionisation energy"], [12.1, 27.4, 1], [13.7, 37.0, 1], [15.0, 80.9, 3], [15.3, 78.4, 1], [15.9, 69.3, 1], [16.5, 62.4, 1], [28.5, 122.5, 10], [39.9, 104.1, 2], [98.0, 89.6, 6], [145.3, 59.7, 2], [712.8, 1013.4, 2]], "BEB_cross_section_Å²": {"10 eV": 0.148, "12 eV": 0.378, "15 eV": 0.83, "20 eV": 1.85, "30 eV": 3.23, "50 eV": 4.69, "70 eV": 5.18, "100 eV": 5.28, "200 eV": 4.61, "500 eV": 3.0, "1000 eV": 1.91}, "its_peak": {"eV": 91, "Å²": 5.29}, "BEB_rate_coefficient_for_Maxwellian_electrons_m³_per_s": {"kT = 2 eV": {"value": 1.9e-16, "with_the_methods'_highest_and_lowest_ionisation_energies": [1.8e-16, 2e-16]}, "kT = 3 eV": {"value": 1.3e-15, "with_the_methods'_highest_and_lowest_ionisation_energies": [1.2e-15, 1.3e-15]}, "kT = 5 eV": {"value": 7.2e-15, "with_the_methods'_highest_and_lowest_ionisation_energies": [7e-15, 7.2e-15]}, "kT = 10 eV": {"value": 3.5e-14, "with_the_methods'_highest_and_lowest_ionisation_energies": [3.4e-14, 3.5e-14]}}, "on_G₀W₀'s_levels": {"G₀W₀_levels_[binding_eV,kinetic_eV,electrons,make-up]": [[8.8, 25.9, 1, "35% In 5s, 32% In 5p"], [11.8, 46.9, 1, "39% F 2p, 32% H 1s"], [12.6, 64.6, 1, "64% F 2p, 21% H 1s"], [13.0, 80.9, 3, "95% F 2p"], [13.3, 69.8, 1, "77% F 2p"], [14.5, 52.6, 1, "52% F 2p, 32% In 5s"], [15.0, 44.5, 1, "39% F 2p, 38% In 5s"], [25.3, 121.2, 9, "99% In 4d"], [25.6, 119.7, 1, "99% In 4d"], [34.0, 104.9, 2, "91% F 2s"], [85.6, 89.8, 6, "100% In 4p", "DFT's"], [128.8, 60.5, 2, "100% In 4s", "DFT's"], [671.5, 1012.9, 2, "100% F 1s", "DFT's"]], "BEB_cross_section_Å²": {"10 eV": 0.124, "12 eV": 0.335, "15 eV": 0.919, "20 eV": 2.07, "30 eV": 3.65, "50 eV": 5.31, "70 eV": 5.86, "100 eV": 5.99, "200 eV": 5.24, "500 eV": 3.4, "1000 eV": 2.15}, "its_peak": {"eV": 94, "Å²": 5.99}, "BEB_rate_coefficient_for_Maxwellian_electrons_m³_per_s": {"kT = 2 eV": 1.9e-16, "kT = 3 eV": 1.3e-15, "kT = 5 eV": 7.8e-15, "kT = 10 eV": 3.9e-14}, "agreement": "Its first level, at 8.79 eV, is 1% above ωB97M-V's vertical ionisation energy. Its peak is 13% above that on Hartree–Fock's levels, and its rate at kT = 3 eV is 3% above theirs."}, "in_ωB97M-V": {"dipole_moment_D": 3.04, "mean_polarisability_Å³": 6.34}, "atoms_in_ωB97X-D3(BJ)_Å": "In 0.000 0.000 0.000; H 0.830 0.388 -1.508; F 1.061 -1.117 1.230", "run_times": ["ωB97X-D3(BJ) relaxations of a neutral species, with its vibrations, and its single points in four functionals and with spin–orbit coupling, and its ions at that structure, its Hartree–Fock orbitals and its dipole in small fields, in PySCF (3 atoms): 117 s on 4 vCPUs (AMD EPYC).", "ωB97X-D3(BJ) single points of a neutral and its cation, with the neutral's Hartree–Fock orbitals and G0W0 levels, in PySCF (3 atoms): 16 s on 4 vCPUs (AMD EPYC)."]}